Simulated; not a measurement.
{"formula": "Cr2PaTiO8", "space_group": "I-4m2", "property": "relaxed structure and formation energy", "method": {"name": "r²SCAN+U (U = 1 eV on Cr and 1.4 eV on Ti)", "program": "dft", "known_error": "On oxides and halides with a U in our tests, it missed measured formation enthalpies by 0.03 eV per atom and volumes by 1% on average."}, "notes": ["A learned potential took the relaxation's first steps, and DFT finished it. No distortion of lower symmetry was looked for, except any that an order of spins or orbitals brings, so the crystal may be unstable against one.", "The values with spin–orbit coupling rest on a further run, with no atom moved and the spins started along c. All the others leave it out. With Pa to Cm we haven't tested the coupling's effect on the formation energy against measurement, and it can differ much between functionals and between programs.", "The hull is built from a list of measured and predicted phases of these elements, in the same method. Most of those were relaxed by a learned potential and then loosely by DFT, which in a few left the potential's cell as it was.", "The energies of the metals with a U, and of O₂, F₂ and Cl₂, each have a shift that is fitted to measured formation enthalpies.", "A label such as Cr1 counts that element's sites, in the structure's order.", "The formation energy is relative to Cr's fitted energy, tetragonal Pa, Ti's fitted energy and O₂'s fitted energy.", "Our list of phases has no other structure of this formula, so none was compared.", "Few compounds of Pa have been made, so a missing competing phase is likelier than usual.", "Protactinium has no stable isotope, so this crystal is radioactive.", "In our tests on oxides, the gap in r²SCAN with a U missed measured ones by 0.5 eV on average, and was about as often too wide as too narrow.", "r²SCAN+U can choose the wrong magnetic order, or give one to a crystal that really has none."], "caution": "Some of these results are doubtful; see the notes after them.", "structure": {"cell": {"a": 6.65, "c": 6.493}, "sites": [["Cr", "2a", 0, 0, 0], ["Cr", "2c", 0, 0.5, 0.25], ["Pa", "2b", 0, 0, 0.5], ["Ti", "2d", 0, 0.5, 0.75], ["O", "8i", 0.1955, 0, 0.1834], ["O", "8i", 0.3227, 0, 0.5314]], "relaxed_in": "r²SCAN+U (U = 1 eV on Cr and 1.4 eV on Ti)", "before_relaxation": {"source": "a calculated one from the Alexandria database", "space_group": "I-4m2", "cell": {"a": 6.71, "c": 6.584}, "sites": [["Cr", "2a", 0, 0, 0], ["Cr", "2c", 0, 0.5, 0.25], ["Pa", "2b", 0, 0, 0.5], ["Ti", "2d", 0, 0.5, 0.75], ["O", "8i", 0.1962, 0, 0.1856], ["O", "8i", 0.3213, 0, 0.5293]]}}, "values": {"formation_energy_eV_per_atom": -2.729, "energy_above_hull_meV_per_atom": 267, "band_gap_eV": 1.03, "gap_is_direct": false, "least_direct_gap_eV": 1.24, "density_g_per_cm3": 5.91, "volume_Å3_per_atom": 11.96, "magnetic_order": "ferromagnetic", "kind_of_order_is_decided_in_this_method": true, "net_moment_μB_per_formula_unit": 5.0, "formation_energy_with_spin_orbit_eV_per_atom": -2.738, "band_gap_with_spin_orbit_eV": 0.99, "dimensions_of_bonding": 3, "is_polar": false, "nearest_neighbours_Å": {"Cr–O": 1.76, "Ti–O": 2.07, "Pa–O": 2.16}, "neighbours": {"Cr1": "4 O at 1.76 Å [CrO₄ tetrahedron, angles 95 to 117°]", "Cr2": "4 O at 1.85 Å [CrO₄, with angles of 79 and 126°]", "Pa": "8 O (4 at 2.16 and 4 at 2.43 Å)", "Ti": "8 O (4 at 2.07 and 4 at 2.17 Å) [distorted TiO₈ triangular dodecahedron]", "O1": "1 Cr at 1.76 Å, 1 Ti at 2.07 Å (Cr–O–Ti 150°) and 1 Pa at 2.43 Å", "O2": "1 Cr at 1.85 Å, 1 Pa at 2.16 Å and 1 Ti at 2.17 Å"}, "shortest_distances_of_other_pairs_Å": {"Cr–Pa": 3.25, "Cr–Ti": 3.25, "Cr–Cr": 3.7, "Pa–Ti": 3.7}, "lowest_mixture_of_other_formulas": [{"formula": "CrPaO4", "space_group": "Pbcn", "share_of_atoms": 0.5, "formation_energy_eV_per_atom": -3.303, "structure_is_by_analogy": true}, {"formula": "CrO2", "space_group": "P4_2/mnm", "share_of_atoms": 0.25, "formation_energy_eV_per_atom": -2.077, "structure_is_from": "the Materials Project"}, {"formula": "TiO2", "space_group": "I4_1/amd", "share_of_atoms": 0.25, "formation_energy_eV_per_atom": -3.301, "structure_is_from": "the Materials Project"}], "energy_above_that_mixture_meV_per_atom": 267}, "notes_on_the_results": {"notes": ["Through its 4 O, Cr1 shares edges with 2 Pa, and corners with 4 Ti. Through its 4 O, Cr2 shares edges with 2 Ti, and corners with 4 Pa. Through its 8 O, Pa shares edges with 2 Cr and 4 Ti, and corners with 4 Cr. Through its 8 O, Ti shares edges with 2 Cr and 4 Pa, and corners with 4 Cr.", "The TiO₂ in the mixture lies 8 meV per atom below its usual form, which is in space group P4_2/mnm (COD 9001681).", "The gap depends on the magnetic order: on the k-points of the final runs in r²SCAN+U, an order with opposed spins at +6.0 meV per Cr has a gap about 0.3 eV wider than the given order's.", "Occupations of the d shells' natural orbitals, out of 1 for each spin, with U = 1 eV on Cr and 1.4 eV on Ti: Cr1, majority 0.96 × 2, 0.37 × 3 and minority 0.30 × 2, 0.28, 0.19, 0.18; Cr2, majority 0.97 × 2, 0.94, 0.34 × 2 and minority 0.24 × 2, 0.12, 0.10, 0.09; Ti, majority 0.26, 0.25, 0.21 × 2, 0.19 and minority 0.23, 0.20, 0.19 × 2, 0.12.", "The electrons with a U may settle in several states, and this is the lowest that a search found in this cell.", "The band gap is indirect, from the zone-boundary point k = (1, 0, 0) to the zone-boundary point k = (0.5, 0.5, 0.5). Both edges of the gap belong to the majority spin. The least direct gap within one spin lies at the zone-boundary point k = (0.5, 0.5, 0.5). Here k is in the reciprocal axes of the conventional cell."]}, "run_times": {"relaxation_and_ground_state": ["The learned potential PET-OMat, first guess at the structure, which DFT may not use (12 atoms): 11 s on 4 vCPUs (AMD EPYC).", "r²SCAN+U single point, 14 runs: from 7 s (12 atoms, 45 k-points, light settings) to 58 s (24 atoms, 32 k-points, spin-polarised, light settings) on 4 vCPUs (Intel Xeon), summing to 6.5 min.", "r²SCAN+U single point, 4 runs (spin-polarised): from 46 s (48 atoms, 16 k-points, light settings) to 1.9 min (48 atoms, 64 k-points) on 16 vCPUs (Intel Xeon), summing to 4.8 min.", "r²SCAN+U search for the lowest filling of the orbitals, 2 runs (12 atoms, 3×3×3 k-mesh, spin-polarised, light settings): 15 to 18 s each on 4 vCPUs (Intel Xeon).", "r²SCAN+U relaxation (12 atoms, 4×4×4 k-mesh, spin-polarised, 8 steps): 3.1 min on 4 vCPUs (Intel Xeon).", "r²SCAN+U relaxation (24 atoms, 128 k-points, spin-polarised, 5 steps): 5.0 min on 16 vCPUs (Intel Xeon).", "r²SCAN+U single point with band energies (12 atoms, 256 k-points, bands at 59 k-points, spin-polarised): 40 s on 16 vCPUs (Intel Xeon).", "r²SCAN+U single point with band energies, 3 runs (12 atoms, spin-polarised): from 28 s (45 k-points, bands at 12 k-points) to 98 s (256 k-points, bands at 17 k-points) on 4 vCPUs (Intel Xeon), summing to 3.1 min.", "r²SCAN+U+SOC single point with band energies (12 atoms, 45 k-points, bands at 12 k-points): 60 s on 4 vCPUs (Intel Xeon).", "Together these used 3.8 vCPU-hours."]}}